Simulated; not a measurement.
{"formula": "Ag2Cr2AsS6", "space_group": "C2/m", "property": "magnetic ground state among collinear orders", "method": {"name": "r²SCAN", "program": "our DFT code", "known_error": "On insulators without a U in our tests, it told rightly whether a magnet has a net moment or is an antiferromagnet in 124 of 135, missed measured ordered moments by 0.4 μB on average, and gave an order to 9 of 22 that really have none. Its competing phases and elements may have used one too. Put on one zero, their energies agreed within 0.13 meV per atom in nine of ten, but about one magnetic run in fifty ended in another state."}, "notes": ["The moments are spins alone, and a site's is that within a sphere whose radius is about 0.4 of its atom's shortest bond.", "A label such as S1 counts that element's sites, in the structure's order."], "caution": "Some of these results are doubtful; see the notes after them.", "structure": {"cell": {"a": 6.128, "b": 10.544, "c": 6.986, "beta": 92.98}, "sites": [["Ag", "4g", 0, 0.1484, 0], ["Cr", "4h", 0, 0.3384, 0.5], ["As", "2c", 0, 0, 0.5], ["S", "4i", 0.3484, 0, 0.6888], ["S", "8j", 0.1605, 0.1715, 0.3155]], "relaxed_in": "r²SCAN", "starting_structure": "a calculated one from the Alexandria database"}, "values": {"magnetic_order": "antiferromagnetic", "kind_of_order_is_decided_in_this_method": true, "net_moment_μB_per_formula_unit": 0.0, "site_moments_μB": {"Cr": [2.61, -2.61], "As": [0.04, -0.04], "S1": [0.12, -0.12], "S2": [0.09, -0.09]}, "list_of_orders": [{"order": "the ground state's order (spins opposed in none of the Cr–Cr pairs at 3.41 Å, none at 3.59 Å, all at 6.99 Å and none at 7.01 Å)", "energy_meV_per_magnetic_atom": -2.2}, {"order": "spins opposed in none of the Cr–Cr pairs at 3.41 Å, none at 3.59 Å, half at 6.99 Å and none at 7.01 Å", "energy_meV_per_magnetic_atom": -1.2}, {"order": "parallel spins", "energy_meV_per_magnetic_atom": 0}, {"order": "spins opposed in none of the Cr–Cr pairs at 3.41 Å, all at 3.59 Å, none at 6.99 Å and none at 7.01 Å", "energy_meV_per_magnetic_atom": 94}, {"order": "spins opposed in all of the Cr–Cr pairs at 3.41 Å, half at 3.59 Å, all at 6.99 Å and none at 7.01 Å", "energy_meV_per_magnetic_atom": 141}]}, "ground_state": {"method": "r²SCAN", "program": "our DFT code", "energy_above_hull_meV_per_atom": 38}, "repeats": [{"of": "relaxation and ground state", "report": ["VASP relaxed Ag₂Cr₂AsS₆ again in r²SCAN, from our DFT code's structure but with its own starting spins, with VASP's own PAW files and energies of the elements. Our DFT code's values are in brackets.", "It has space group C2/m, with a = 6.129 Å (6.128 Å), b = 10.546 Å (10.544 Å), c = 6.989 Å (6.986 Å), β = 93.11° (92.98°), and no atom shifted by more than 0.004 Å within the cell.", "Formation energy: −0.549 eV per atom (−0.542).", "Volume: 20.50 Å³ per atom (20.49).", "Gap: 0.47 eV (0.69).", "Net moment: 5.00 μB per formula unit (0.00).", "Largest site moment: 2.60 μB (2.61).", "Magnetism: undecided, since the lowest states are too close to rank with confidence. One has opposed spins and no net moment, and the results here are for another, which is ferromagnetic, with a net moment of 5.00 μB per formula unit (μ₀M = 0.258 T). The moments within atomic spheres, whose radii are about 0.4 of each atom's shortest bond and so grow with it, are Cr 2.60, As −0.04, S1 −0.12, S2 −0.09 μB.", "No state is clearly lower than this one, of those found from 14 collinear starts. On the structure relaxed from parallel spins, rougher runs with fewer k-points give the states these energies in meV per Cr, by the share of Cr–Cr pairs that are opposed: none at 3.41 Å, none at 3.59 Å and all at 6.99 Å, −2.5; none at 3.41 Å, none at 3.59 Å and half at 6.99 Å, −1.5; parallel, 0; none at 3.41 Å, all at 3.59 Å and none at 6.99 Å, +93; all at 3.41 Å, half at 3.59 Å and all at 6.99 Å, +139. With the full k-points, and relaxed only where that promised a gain, the best other state lies 2.6 meV per Cr lower. That is within these runs' error, and here parallel spins are shown. The gap depends on the order: in r²SCAN and on the same k-points, the other state, with opposed spins and no net moment, has a gap that is 0.24 eV wider. The list leaves out further states, from +93 up."], "run_times": {"this_calculation": ["VASP, r²SCAN single point, 8 runs (11 atoms, light settings): from 2.7 min (45 k-points) to 6.1 min (48 k-points, spin-polarised) on 4 vCPUs, summing to 39 min.", "VASP, r²SCAN single point, 15 runs (spin-polarised): from 4.6 min (11 atoms, 96 k-points) to 23 min (44 atoms, 15 k-points, light settings) on 16 vCPUs, summing to 2.0 h.", "The learned potential PET-OMat, finite-difference Hessian to precondition DFT's relaxation (11 atoms): 12 s on 4 vCPUs (AMD EPYC).", "VASP, r²SCAN relaxation (11 atoms, 48 k-points, spin-polarised, 3 steps): 5.5 min on 16 vCPUs (Intel Xeon).", "VASP, r²SCAN single point with band energies (11 atoms, 100 k-points, bands at 203 k-points, spin-polarised): 22 min on 16 vCPUs (AMD EPYC).", "Together these used 42 vCPU-hours."]}}], "notes_on_the_results": {"notes": ["By their coarse meshes of k-points, the list's energies can be several meV off.", "Spins are parallel out to 6.13 Å, and opposed in all of the Cr–Cr pairs at 6.99 Å and in none at 7.01 Å. The spins form alternating (001) layers, 7.0 Å apart.", "This is the lowest state found from 19 collinear starts. The list's distances and energies, per Cr, are from rougher runs with fewer k-points, on the structure relaxed from parallel spins. With the full k-points, and relaxed only where that promised a gain, this state lies 2.4 meV per Cr below parallel spins. Relaxing this order promised next to no gain, so its structure is the one to which the parallel start relaxed. The list leaves out further states, from +95 up.", "Without a U, the gap in r²SCAN of a compound with moments on an open d shell can be several times too narrow."]}}